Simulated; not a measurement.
{"formula": "SrMgNi(PO4)2", "space_group": "P-1", "property": "lattice thermal conductivity", "of": {"temperature_K": 300}, "method": {"name": "the phonons' Boltzmann equation with three-phonon, four-phonon and isotope scattering but none by spins, and wave-like tunnelling between branches, on forces from r²SCAN+U", "program": "The DFT code, phono3py 4.13 and FourPhonon 1.3, with our own scripts for the force constants", "known_error": "In our test of r²SCAN near 300 K on 44 crystals that are bonded in three dimensions, it lay typically 13% above single crystals' measured values and 50% above polycrystals', and one in ten was off by a factor of 2. None of those was a metal or a magnet, or held hydrogen."}, "notes": ["The crystal is taken as perfectly ordered, and any mixing of its elements on one kind of site, as in a solid solution, would usually lower the conductivity, and greatly if their masses differ widely.", "The conductivity is a mean over directions, for the perfect lattice as it is at 0 K, whether or not that survives to this temperature.", "The force constants were fitted to the forces in 70 randomly displaced supercells, with Born charges found by perturbation theory with PBEsol+U, on the crystal as relaxed in that, with a U of 6.2 eV on Ni.", "The forces are those of the antiferromagnetic state that was calculated, at 0 K. Heat that the spins carry is left out, and so is their scattering of phonons. That scattering would lower the lattice's part, above all where the spins are disordered. In our test at 300 K, MnF₂, MnO and MnTe, and NiO and Fe₂O₃ with a U, came out at 0.7 to 1.4 times their measured conductivities, but Cr₂O₃ at 3.4 times.", "The strongest bonds set the cubic forces' share, which says little of a loosely held atom.", "The carriers' medians are weighted by the heat that each mode carries, and that of the free path needn't be the product of the other two. These medians follow whichever modes still carry the heat, so more scattering can raise them.", "Branches are counted from the lowest at each wavevector.", "The phonons' mesh has 245 wavevectors, and a listed mode's share of the heat is that of all its equivalent wavevectors together. The modes nearest Γ also stand for the longer waves that the mesh misses, so their shares, and those of the lowest frequencies, depend on the mesh.", "Tunnelling between branches is in the conductivity, and is left out of the shares of the heat and of the medians.", "An element's sites are numbered in the order in which the structure lists them.", "The heat capacity and the diffusivity too are the vibrations' alone.", "Wavevectors q are in the reciprocal axes of the conventional cell.", "The remaining notes are on the crystal's structure and ground state.", "In our tests on oxides of divalent Mn or Ni, the gap in r²SCAN with a U was mostly too narrow, by up to 1.8 eV.", "r²SCAN+U can choose the wrong magnetic order, or give one to a crystal that really has none."], "structure": {"cell": {"a": 5.466, "b": 6.763, "c": 9.187, "alpha": 110.67, "beta": 101.03, "gamma": 98.06}, "sites": [["Sr", "2i", 0.2424, 0.1989, 0.4434], ["Mg", "2i", 0.4924, 0.401, 0.1565], ["Ni", "2i", 0.1414, 0.8549, 0.0596], ["P", "2i", 0.1073, 0.5723, 0.2588], ["P", "2i", 0.3449, 0.0277, 0.804], ["O", "2i", 0.1171, 0.4067, 0.0935], ["O", "2i", 0.1195, 0.9539, 0.8676], ["O", "2i", 0.1488, 0.4801, 0.7019], ["O", "2i", 0.1554, 0.8019, 0.2618], ["O", "2i", 0.2477, 0.0026, 0.6315], ["O", "2i", 0.337, 0.547, 0.3737], ["O", "2i", 0.4553, 0.1158, 0.1887], ["O", "2i", 0.5041, 0.7384, 0.0778]], "relaxed_in": "r²SCAN+U (U = 2.4 eV on Ni)", "starting_structure": "a calculated one from the Materials Project"}, "values": {"conductivity_W_per_m_K": 2.7, "conductivity_by_axis_W_per_m_K": {"a": 3.2, "b": 2.3, "c": 2.4}, "principal_conductivities_W_per_m_K": [2.3, 2.4, 3.3], "isotopically_pure_conductivity_W_per_m_K": 2.7, "conductivity_in_100_nm_grains_W_per_m_K": 2.1, "conductivity_by_axis_within_one_100_nm_grain_W_per_m_K": {"a": 2.5, "b": 1.9, "c": 1.8}, "frequency_below_which_heat_is_carried_in_100_nm_grains_cm-1": {"50%": 67, "90%": 190}, "percent_of_heat_by_the_lowest_three_branches_in_100_nm_grains": 66, "lattice_thermal_diffusivity_mm2_per_s": 1.1, "isochoric_heat_capacity_MJ_per_m3_K": 2.39, "heat_carriers": {"median_free_path_nm": 26, "median_speed_km_per_s": 3.3, "median_lifetime_ps": 6.5, "percent_of_heat_capacity_that_carries_half_the_heat": 0.46}, "frequency_below_which_heat_is_carried_cm-1": {"50%": 60, "90%": 168}, "percent_of_heat_by_frequency_cm-1": {"0 to 50": 40, "50 to 75": 26, "75 to 100": 11, "100 to 125": 6, "125 to 150": 4, "150 to 175": 3, "175 to 200": 3, "200 to 225": 1, "225 to 250": 1, "over 250": 5}, "percent_of_heat_by_branch": {"1": 17, "2": 34, "3": 23, "4": 3, "5": 2, "6": 2, "7 to 78": 18}, "modes_that_carry_the_most_heat": [{"branch": 2, "at": "q = (0, 1/7, −1/5)", "equivalent_wavevectors": 2, "frequency_cm-1": 29, "speed_km_per_s": 3.3, "lifetime_ps": 46, "percent_of_heat": 4.2}, {"branch": 3, "at": "q = (0, 0, 1/5)", "equivalent_wavevectors": 2, "frequency_cm-1": 50, "speed_km_per_s": 6.0, "lifetime_ps": 14, "percent_of_heat": 4.0}, {"branch": 3, "at": "q = (1/7, 0, 0)", "equivalent_wavevectors": 2, "frequency_cm-1": 65, "speed_km_per_s": 6.5, "lifetime_ps": 9.3, "percent_of_heat": 3.9}, {"branch": 2, "at": "q = (0, 1/7, 0)", "equivalent_wavevectors": 2, "frequency_cm-1": 30, "speed_km_per_s": 3.9, "lifetime_ps": 29, "percent_of_heat": 3.4}, {"branch": 3, "at": "q = (0, 1/7, 0)", "equivalent_wavevectors": 2, "frequency_cm-1": 44, "speed_km_per_s": 6.0, "lifetime_ps": 11, "percent_of_heat": 3.3}, {"branch": 2, "at": "q = (1/7, 0, 0)", "equivalent_wavevectors": 2, "frequency_cm-1": 34, "speed_km_per_s": 3.7, "lifetime_ps": 22, "percent_of_heat": 3.0}, {"branch": 1, "at": "q = (1/7, 0, 0)", "equivalent_wavevectors": 2, "frequency_cm-1": 30, "speed_km_per_s": 3.2, "lifetime_ps": 25, "percent_of_heat": 2.6}, {"branch": 2, "at": "q = (0, 0, 1/5)", "equivalent_wavevectors": 2, "frequency_cm-1": 31, "speed_km_per_s": 3.7, "lifetime_ps": 20, "percent_of_heat": 2.3}], "heat_capacity_weighted_anharmonic_linewidth_percent_of_frequency": 2.8, "cubic_forces_at_classical_thermal_displacements_percent_of_harmonic": 13, "four_phonon_percent_of_heat_carrying_phonons_scattering": 10, "tunnelling_percent_of_conductivity": 16}, "ground_state": {"method": "r²SCAN+U", "program": "dft", "energy_above_hull_meV_per_atom": 0, "magnetic_order": "antiferromagnetic"}, "notes_on_the_results": {"notes": ["The direction of the lowest principal value lies 12° from b.", "The conductivity would be 12% higher without four-phonon scattering, and unchanged in the relaxation-time approximation.", "Our own correction for the longest sound waves, which phono3py's mesh samples poorly, gives 17% of the conductivity.", "The grains' walls are taken to scatter every phonon. The conductivity in grains includes 0.42 W/(m K) of tunnelling, which was calculated again with the walls' scattering added to the modes' widths. The values by axis within one grain include tunnelling.", "Tunnelling isn't calculated again for the mean values without four-phonon scattering and with one isotope of each element, but is held at 0.42 W/(m K).", "By the fitted force constants, the lowest optical mode at Γ is 80 cm⁻¹, with 69% of its kinetic energy on Sr and 21% on O; and the lowest mode of the waves that double the cell, at q = (1/2, 1/2, 0), is 43 cm⁻¹, with 43% of its kinetic energy on O (18% on O8), 24% on Mg, 15% on P (12% on P2) and 10% on Sr. A mode can be low because its atoms are heavy, so these shares needn't show which atom is held most loosely.", "A separate calculation of its harmonic spectrum, by frozen waves, found no imaginary mode at its own wavevectors."]}, "run_times": {"this_property": ["Drawing of randomly displaced supercells: 10 s on 4 vCPUs (AMD EPYC).", "r²SCAN+U single point, 74 runs (spin-polarised): from 35 s (156 atoms, 2 k-points) to 4.2 min (260 atoms, 4 k-points) on 16 vCPUs (AMD EPYC), summing to 96 min.", "PBEsol+U single point, 2 runs (52 atoms, spin-polarised): 16 s (3×3×3 k-mesh) and 35 s (60 k-points) on 16 vCPUs (AMD EPYC).", "PBEsol+U relaxation (52 atoms, 3×3×3 k-mesh, spin-polarised, 6 steps): 28 s on 16 vCPUs (AMD EPYC).", "PBEsol+U single point with band energies, 2 runs (52 atoms, 60 k-points, spin-polarised): 47 s (bands at 30 k-points) and 1.7 min (bands at 106 k-points) on 16 vCPUs (AMD EPYC).", "PBEsol+U DFPT permittivity and Born charges with their ground state (52 atoms, 3×3×3 k-mesh, further k-points of its own for the field's response, spin-polarised): 2.2 min on 16 vCPUs (AMD EPYC).", "phono3py and FourPhonon, phonon Boltzmann transport with three-phonon scattering and randomly sampled four-phonon processes, after a fit of force constants to given forces (26 atoms, 245 three-phonon q-points): 30 min on 16 vCPUs (AMD EPYC).", "Together these used 35 vCPU-hours."]}}